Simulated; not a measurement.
{"formula": "KBr", "space_group": "Fm-3m", "property": "the optical frequencies, with the atoms that move in each", "method": {"name": "lattice dynamics at Γ, starting from the crystal as relaxed in MS2", "program": "VASP 6.6.1", "run_in": "MS2", "as_run": ["VASP calculated the vibrations at Γ from displacements in MS2, for the relaxed crystal."], "in_general": "The harmonic frequencies at the zone centre of the primitive cell are calculated in the ground state's own method and magnetic order, for a metal or an insulator. They leave out the longitudinal shift, anharmonicity and the rest of the zone, so they can't show that a crystal is stable. Against 15 or more crystals' measurements, r²SCAN's and HSE06's highest frequency was typically 2 or 3% off, more if soft. Our DFT code gives the force constants, or VASP the forces on displaced atoms, from which our own scripts take them. The scripts impose the crystal's symmetry and the acoustic sum rule, and find the modes."}, "notes": ["VASP calculated the vibrations at Γ from displacements in MS2, for the relaxed crystal."], "structure": {"cell": {"a": 6.603}, "sites": [["K", "4a", 0, 0, 0], ["Br", "4b", 0.5, 0.5, 0.5]], "relaxed_in": "MS2", "starting_structure": "a measured one from the Crystallography Open Database"}, "values": {"lowest_optical_vibration_at_Γ_in_cm⁻¹": 113, "highest_vibration_at_Γ_without_the_longitudinal_shift_in_cm⁻¹": 113}, "notes_on_the_results": {"notes": ["Optical vibrations at Γ in cm⁻¹: 113 (×3). Its kinetic energy is 67% K and 33% Br. In a polar crystal these are the transverse frequencies.", "Each element's frequency in cm⁻¹, if one of its atoms moved in every primitive cell, all in step, with the other atoms held, as a root mean square over sites and directions: K 93 and Br 65. The root mean square of all the frequencies at Γ, with the three acoustic ones as zero, is 80 cm⁻¹."]}, "run_times": {"this_calculation": ["VASP, MS2 forces in one displaced cell for Γ phonons, 2 runs (2 atoms, 5×5×5 k-mesh): 16 to 18 s each on 16 vCPUs."]}}